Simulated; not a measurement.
{"formula": "SnClF3", "space_group": "R-3", "property": "effective masses", "method": {"name": "r²SCAN+rVV10 without spin–orbit coupling or phonons, as the bare bands' conductivity masses, averaged over each edge's carriers at 300 K", "program": "The DFT code and BoltzTraP2 26.3.1", "known_error": "We have no test on bands as narrow as its holes', whose masses depend strongly on the functional, and whose real carriers often hop as small polarons, while in our tests the electrons' masses of 12 semiconductors were 8% off HSE06's."}, "notes": ["A carrier's mass is the harmonic mean over directions.", "The distance to the next band is the least at one k-point, among the states within 0.1 eV of the edge.", "Coordinates of k are in the reciprocal axes of the conventional cell.", "The remaining notes are on the crystal's structure and ground state.", "The gap of a halide in r²SCAN+rVV10 is typically 25 to 35% too narrow, by our tests."], "caution": "The crystal's structure or ground state is in some doubt; see the notes after the results.", "values": {"electron_mass_mₑ": 0.76, "electron_mass_within_layers_mₑ": 0.76, "electron_density_of_states_mass_mₑ": 0.74, "effective_density_of_conduction_states_at_300_K_per_cm3": 1.6e+19, "conduction_bottom_at": "Γ", "distance_to_the_next_conduction_band_eV": 1.92, "hole_mass_mₑ": 13, "hole_masses_by_direction_mₑ": {"in the ab plane": 10, "along c": 30}, "hole_density_of_states_mass_mₑ": 20, "effective_density_of_valence_states_at_300_K_per_cm3": 2.2e+21, "valence_top_at": "near k = (0.25, 0.38, 0.6)", "distance_to_the_next_valence_band_eV": 0.1}, "structure": {"cell": {"a": 5.696, "c": 20.127}, "sites": [["Sn", "6c", 0, 0, 0.1926], ["Cl", "6c", 0, 0, 0.306], ["F", "18f", 0.0144, 0.279, 0.1272]], "relaxed_in": "r²SCAN+rVV10", "starting_structure": "a calculated one from the Alexandria database"}, "ground_state": {"method": "r²SCAN+rVV10", "program": "dft", "energy_above_hull_meV_per_atom": 77, "magnetic_order": "none"}, "notes_on_the_results": {"notes": ["The remaining notes are on the crystal's structure and ground state.", "Another structure of this formula, one from our own calculations in space group P4/nmm, lies 69 meV per atom below the crystal."]}, "run_times": {"this_property": ["r²SCAN+rVV10 single point with band energies, 2 runs (10 atoms, 4×4×4 k-mesh): 5 s (bands at 1 k-point) and 12 s (bands at 56 k-points) on 4 vCPUs.", "r²SCAN+rVV10 single point with band energies, 4 runs (10 atoms, 4×4×4 k-mesh): from 5 s (bands at 83 k-points) to 13 s (bands at 320 k-points) on 16 vCPUs (Intel Xeon), summing to 36 s.", "BoltzTraP2, band interpolation and Boltzmann transport (10 atoms, 3 bands, 316 irreducible k-points): 4 s on 4 vCPUs (AMD EPYC).", "Together these used 11 vCPU-minutes."]}}